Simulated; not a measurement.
{"formula": "Y6Ru5Cu", "space_group": "Cmmm", "property": "orbital make-up of the electronic states", "method": {"name": "r²SCAN, with Löwdin's projections of the states", "program": "our DFT code", "known_error": "In our tests on 61 crystals, our DFT code and VASP agreed within 0.05 eV on a centre and 1 point on a share nine times in ten, but another choice of orbitals often changes a share by 10 to 60% of itself, and typically moves a centre by 0.1 eV, or by 0.3 for an early metal's d and 0.7 for a metal's p."}, "notes": ["Our DFT code projects the states on free atoms' orbitals, made orthogonal by Löwdin's method, and our own script averages over energy, so counts and shares are approximate.", "A shell's centre is the mean energy of the middle 80% of its filled states, over all its element's atoms, and its marks are the means around their 10% and 90% points. Its count includes its share of the bonds, so a formally empty shell has one too.", "Energies are from the Fermi level, and states are counted down to −12 eV, or −17 for Y 4d. A shell may have gaps between its marks, so its centre is a mean and needn't be a level. Weight in a distant band can pull a mark far out, and the centre too.", "Densities of states are of both spins, and are converged to about 5%, except beside narrow peaks and in dips. Those at the Fermi level are averaged over about 0.1 eV, so beside a steep edge they take in its tail.", "The rest of the states lies in shells that aren't named, such as most elements' outer s, or in no orbital, as between the atoms. Most metals' empty p shells aren't projected on, so their neighbours' counts and shares take in part of that weight.", "The d shell of Y is wide enough to take in part of the neighbours' states, so its weight in the filled states and at the Fermi level can be too high."], "values": {"filled_shells": {"Y 4d": {"electrons_per_atom": 2.1, "centre_eV": -1.83, "lower_mark_eV": -3.2, "upper_mark_eV": -0.5}, "Ru 4d": {"electrons_per_atom": 7.5, "centre_eV": -1.45, "lower_mark_eV": -2.6, "upper_mark_eV": -0.6}, "Cu 3d": {"electrons_per_atom": 9.7, "centre_eV": -3.06, "lower_mark_eV": -3.3, "upper_mark_eV": -2.3}}, "states_at_the_fermi_level_per_eV_per_atom": 0.51, "mean_states_per_eV_per_atom_in_ranges_from_the_fermi_level": {"−1.5 to 0 eV": 1.57, "−0.3 to 0 eV": 0.64, "0 to 0.3 eV": 0.46, "0 to 1.5 eV": 0.42}, "shares_at_the_fermi_level_percent": {"Y 4d": 38, "Ru 4d": 37, "Cu 3d": 2, "the rest": 23}, "states_at_the_fermi_level_per_eV_per_atom_of_its_element": {"Y 4d": 0.39, "Ru 4d": 0.46, "Cu 3d": 0.11}}, "structure": {"cell": {"a": 4.819, "b": 14.413, "c": 6.799}, "sites": [["Y", "4k", 0, 0, 0.2451], ["Y", "8n", 0, 0.3313, 0.2476], ["Ru", "2b", 0.5, 0, 0], ["Ru", "4i", 0, 0.1659, 0], ["Ru", "4j", 0, 0.1652, 0.5], ["Cu", "2c", 0.5, 0, 0.5]], "relaxed_in": "r²SCAN", "starting_structure": "a calculated one from the Alexandria database"}, "ground_state": {"method": "r²SCAN", "program": "our DFT code", "energy_above_hull_meV_per_atom": 15, "magnetic_order": "none"}, "notes_on_the_results": {"notes": ["Within 1.5 eV of the Fermi level the density of states, per eV and atom and averaged over about 0.1 eV, is highest (2.20) at −1.05 eV. It stays above half of that from −2.68 to −0.38 eV, which reaches beyond those 1.5 eV. Within 1.5 eV of the Fermi level it is lowest (0.28) at +0.55 eV."]}, "run_times": {"this_property": ["Our DFT code, r²SCAN single point with density of states (12 atoms, 384 k-points, 2,250-point k-mesh for the density of states): 58 s on 16 vCPUs (AMD EPYC)."]}}